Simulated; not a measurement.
{"formula": "Mg4Ir7Sb6", "space_group": "Im-3m", "property": "Mössbauer parameters", "of": {"nucleus": "193Ir"}, "method": {"name": "r²SCAN", "program": "dft", "known_error": "These runs use's own PAW data, which differ from the ground state's."}, "notes": ["Spin–orbit coupling is left out, which can move the gradients at and beside Ir and Sb. In our tests it moved some heavy elements' by next to nothing, and Bi's in Bi₂Se₃ by over half."], "values": {"sites": {"Ir1": {"isomer_shift_mm_per_s": -0.74, "quadrupole_splitting_mm_per_s": 0}, "Ir2": {"isomer_shift_mm_per_s": -1.36, "quadrupole_splitting_mm_per_s": 1.08, "Vzz_1e21_V_per_m2": 6.98, "asymmetry": 0, "Vzz_axis": "along ⟨100⟩"}}, "mean_isomer_shift_mm_per_s": -1.28}, "structure": {"cell": {"a": 8.523}, "sites": [["Mg", "8c", 0.25, 0.25, 0.25], ["Ir", "2a", 0, 0, 0], ["Ir", "12d", 0.25, 0, 0.5], ["Sb", "12e", 0.3132, 0, 0]], "relaxed_in": "r²SCAN", "starting_structure": "a guess, made by putting other elements into another crystal's structure, and relaxing or resizing it with learned potentials"}, "ground_state": {"method": "r²SCAN", "program": "dft", "energy_above_hull_meV_per_atom": 64, "magnetic_order": "none"}, "notes_on_the_results": {"notes": ["The parameters are for atoms at rest. Velocities are for the γ ray of 73 keV. The splitting has the sign of eQVzz, for the ground level's tabulated quadrupole moment Q of +751 mb (Stone, IAEA, INDC(NDS)-0833, 2021). A site's number counts its element's sites in the structure's order.", "By Löwdin's projections in the DFT code, Ir1's d orbitals hold 8.24 electrons; Ir2's d orbitals hold 8.35 electrons, and dxy + dx²−y² − (dxz + dyz)/2 − dz² is +0.24, with z along the axis of Vzz. These counts move charge from anions to cations, so they compare only between sites with like neighbours, and to about 0.03 electron. A positive imbalance makes Vzz more positive, but uneven p orbitals, which aren't counted, often outweigh it.", "The isomer shift is against Ir metal, from the density at the nucleus by a straight line that is fitted to the measured shifts of 7 sites. So few sites make the known error itself unsure, and five of them are complex ions, which we calculated in salts of our own choice."]}, "run_times": {"this_property": ["r²SCAN single point with electric field gradients (17 atoms, 9×9×9 k-mesh): 60 s on 4 vCPUs (Intel Xeon).", "r²SCAN single point with electric field gradients on a coarser k-mesh as a check (17 atoms, 7×7×7 k-mesh): 85 s on 4 vCPUs (Intel Xeon).", "r²SCAN single point (17 atoms, 7×7×7 k-mesh): 58 s on 4 vCPUs (Intel Xeon).", "Together these used 14 vCPU-minutes."]}}